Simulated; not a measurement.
{"formula": "Ba2Ho(BO3)2Cl", "space_group": "P2_1/m", "property": "phonon spectrum", "method": {"name": "harmonic phonons by finite displacements in r²SCAN", "program": "Our DFT code for the forces and phonopy 4.13 for the interpolation, with our own scripts for the force constants and sums", "known_error": "In our tests of r²SCAN on insulators without moments, the highest optical frequency at Γ, without any longitudinal shift, was typically 1.3% from the measured one (91 crystals) and the entropy at 298 K 1.2% (62), with nine in ten within about 6 and 4%, but one soft polar mode was 30% too low."}, "notes": ["The force constants are from frozen waves at 8 distinct wavevectors, on a superlattice that is at least 10 Å across.", "The LO–TO splitting is from Born charges and ε∞ found by perturbation theory in our DFT code with r²SCAN.", "The optical frequencies at Γ are without the shift of the longitudinal modes.", "The sums over the modes are given whether or not the crystal survives to each temperature, and leave out anharmonicity and thermal expansion.", "The sums also lack the part of the 4f electrons that are held in the core.", "An instability between the calculated wavevectors could be missed, as could a weak one to a uniform strain.", "The Debye temperature is that of a Debye spectrum with the same mean frequency, and can lie far from the usual one, which rests on the sound waves.", "The dispersion's lines are in the reciprocal axes of the conventional cell, and run from Γ up to the wave that doubles the primitive cell. A point with * is interpolated, which is least sure for the lowest branches, and can make a real mode imaginary. At ζ = 0 the longitudinal modes have their shift for that direction.", "Wavevectors q are in the reciprocal axes of the conventional cell.", "Our tests of these vibrations against measurement had no crystal with a partly filled 4f shell in the core.", "The remaining notes are on the crystal's structure and ground state.", "Ho is calculated as trivalent, with its 4f electrons held in the core, so their moment and levels are left out. Its PAW file is pslibrary's, regenerated with an added f projector that was set by agreement with VASP.", "The gap in r²SCAN is usually too narrow, but the 4f levels that are left out, above all Pr's and Tb's, can really lie inside a wide gap, and make the real one narrower still."], "structure": {"cell": {"a": 6.412, "b": 5.297, "c": 11.283, "beta": 96.17}, "sites": [["Ba", "2e", 0.0915, 0.25, 0.205], ["Ba", "2e", 0.3433, 0.25, 0.5757], ["Ho", "2e", 0.3484, 0.25, 0.9138], ["B", "2e", 0.6232, 0.25, 0.2733], ["B", "2e", 0.7898, 0.25, 0.9278], ["O", "2e", 0.4761, 0.25, 0.3531], ["O", "2e", 0.9938, 0.25, 0.9075], ["O", "4f", 0.2921, 0.5272, 0.764], ["O", "4f", 0.3255, 0.5303, 0.0649], ["Cl", "2e", 0.8513, 0.25, 0.5869]], "relaxed_in": "r²SCAN", "starting_structure": "a measured one from the Crystallography Open Database"}, "values": {"has_imaginary_modes": false, "highest_frequency_cm-1": 1423, "optical_frequencies_at_gamma_cm-1": [51, 55, 55, 62, 71, 83, 83, 85, 90, 99, 101, 102, 102, 110, 124, 126, 126, 135, 138, 153, 154, 156, 166, 169, 180, 182, 185, 207, 207, 210, 225, 236, 237, 247, 251, 260, 266, 267, 283, 308, 312, 326, 336, 347, 357, 563, 584, 586, 594, 596, 602, 647, 662, 747, 748, 758, 760, 944, 946, 959, 969, 1183, 1205, 1213, 1217, 1268, 1284, 1342, 1348], "highest_longitudinal_frequency_at_gamma_cm-1": 1400, "frequencies_at_zone_boundary_cm-1": {"q = (0, 0, 1/2)": [28, 30, 35, 41, 53, 61, 64, 70, 80, 83, 88, 90, 92, 94, 98, 108, 113, 125, 127, 128, 138, 142, 152, 154, 165, 165, 168, 184, 185, 187, 207, 208, 215, 225, 235, 237, 251, 258, 266, 267, 280, 284, 312, 327, 336, 344, 357, 362, 563, 584, 586, 594, 596, 603, 647, 662, 747, 757, 762, 763, 945, 946, 960, 969, 1183, 1204, 1214, 1216, 1284, 1292, 1342, 1348], "q = (1/2, 0, 0)": [47, 48, 63, 63, 66, 70, 72, 78, 80, 89, 93, 97, 103, 104, 109, 112, 119, 122, 128, 138, 141, 147, 151, 157, 168, 169, 174, 178, 181, 190, 208, 212, 225, 230, 239, 244, 246, 248, 266, 270, 271, 283, 308, 314, 319, 327, 358, 390, 576, 580, 586, 587, 598, 606, 635, 646, 746, 747, 758, 760, 945, 945, 964, 971, 1183, 1202, 1214, 1218, 1284, 1285, 1351, 1421], "q = (0, 1/2, 0)": [48, 48, 63, 63, 69, 69, 82, 82, 83, 83, 94, 94, 97, 97, 106, 106, 119, 119, 130, 130, 141, 141, 161, 161, 167, 167, 189, 189, 196, 196, 203, 203, 222, 222, 244, 244, 255, 255, 280, 280, 288, 288, 308, 308, 315, 315, 372, 372, 587, 587, 595, 595, 604, 604, 651, 651, 746, 746, 753, 753, 938, 938, 956, 956, 1222, 1222, 1258, 1258, 1282, 1282, 1337, 1337], "q = (1/2, 0, 1/2)": [48, 53, 62, 65, 66, 69, 73, 76, 78, 86, 88, 100, 102, 104, 107, 113, 119, 122, 128, 136, 143, 149, 152, 156, 167, 171, 174, 181, 182, 191, 208, 211, 222, 229, 231, 244, 246, 246, 256, 265, 283, 296, 305, 314, 318, 327, 358, 390, 576, 580, 586, 588, 600, 604, 635, 646, 745, 748, 757, 761, 944, 947, 964, 971, 1183, 1202, 1215, 1218, 1277, 1290, 1348, 1423], "q = (0, 1/2, 1/2)": [53, 53, 63, 63, 69, 69, 75, 75, 86, 86, 93, 93, 101, 101, 104, 104, 120, 120, 130, 130, 141, 141, 159, 159, 163, 163, 194, 194, 194, 194, 203, 203, 224, 224, 244, 244, 255, 255, 279, 279, 289, 289, 308, 308, 314, 314, 372, 372, 586, 586, 596, 596, 603, 603, 651, 651, 746, 746, 753, 753, 938, 938, 956, 956, 1223, 1223, 1256, 1256, 1282, 1282, 1337, 1337], "q = (1/2, 1/2, 0)": [56, 56, 71, 71, 78, 78, 83, 83, 87, 87, 97, 97, 110, 110, 114, 114, 121, 121, 136, 136, 154, 154, 159, 159, 172, 172, 179, 179, 196, 196, 209, 209, 223, 223, 246, 246, 251, 251, 281, 281, 287, 287, 310, 310, 314, 314, 380, 380, 584, 584, 600, 600, 604, 604, 629, 629, 745, 745, 754, 754, 938, 938, 959, 959, 1219, 1219, 1248, 1248, 1266, 1266, 1374, 1374], "q = (1/2, 1/2, 1/2)": [66, 66, 67, 67, 75, 75, 80, 80, 87, 87, 97, 97, 102, 102, 113, 113, 127, 127, 141, 141, 152, 152, 158, 158, 174, 174, 178, 178, 193, 193, 210, 210, 224, 224, 247, 247, 254, 254, 279, 279, 287, 287, 310, 310, 314, 314, 380, 380, 585, 585, 598, 598, 605, 605, 629, 629, 745, 745, 754, 754, 938, 938, 959, 959, 1218, 1218, 1249, 1249, 1266, 1266, 1374, 1374]}, "dispersion_cm-1": {"(ζ, 0, 0)": {"ζ = 0": [0, 0, 0, 51, 55, 55, 62, 71, 83, 83, 85, 89, 99, 101, 102, 102, 110, 124, 126, 126, 135, 138, 153, 154, 166, 169, 171, 182, 184, 185, 207, 210, 214, 225, 237, 247, 251, 255, 266, 267, 283, 291, 312, 326, 336, 338, 357, 360, 563, 584, 586, 594, 596, 604, 647, 664, 747, 750, 760, 761, 944, 946, 959, 969, 1183, 1205, 1213, 1217, 1284, 1290, 1342, 1394], "ζ = 1/4*": [29, 33, 53, 57, 64, 67, 71, 73, 81, 86, 92, 93, 96, 99, 105, 109, 119, 125, 128, 130, 136, 143, 151, 152, 166, 172, 172, 176, 182, 190, 207, 212, 219, 231, 235, 242, 251, 253, 264, 267, 283, 283, 313, 314, 330, 331, 351, 382, 568, 584, 586, 591, 597, 605, 640, 655, 747, 748, 758, 761, 944, 946, 961, 970, 1183, 1203, 1214, 1217, 1280, 1290, 1346, 1409], "ζ = 1/2": [47, 48, 63, 63, 66, 70, 72, 78, 80, 89, 93, 97, 103, 104, 109, 112, 119, 122, 128, 138, 141, 147, 151, 157, 168, 169, 174, 178, 181, 190, 208, 212, 225, 230, 239, 244, 246, 248, 266, 270, 271, 283, 308, 314, 319, 327, 358, 390, 576, 580, 586, 587, 598, 606, 635, 646, 746, 747, 758, 760, 945, 945, 964, 971, 1183, 1202, 1214, 1218, 1284, 1285, 1351, 1421]}, "(0, ζ, 0)": {"ζ = 0": [0, 0, 0, 51, 55, 56, 62, 71, 83, 83, 85, 99, 101, 102, 102, 110, 114, 124, 126, 126, 135, 138, 154, 154, 156, 166, 169, 180, 185, 189, 207, 208, 210, 225, 236, 247, 251, 260, 266, 267, 272, 285, 307, 326, 336, 347, 357, 365, 564, 584, 586, 594, 596, 602, 647, 662, 747, 748, 758, 761, 944, 946, 959, 969, 1203, 1205, 1217, 1268, 1284, 1288, 1342, 1348], "ζ = 1/4*": [28, 49, 53, 54, 60, 66, 70, 80, 80, 87, 89, 93, 93, 104, 109, 113, 115, 123, 126, 127, 140, 142, 157, 160, 162, 167, 177, 181, 182, 198, 202, 208, 213, 227, 242, 249, 255, 259, 267, 276, 277, 295, 295, 310, 329, 335, 354, 376, 573, 592, 594, 595, 596, 599, 647, 657, 746, 747, 755, 757, 942, 942, 957, 962, 1212, 1216, 1239, 1267, 1270, 1295, 1337, 1344], "ζ = 1/2": [48, 48, 63, 63, 69, 69, 82, 82, 83, 83, 94, 94, 97, 97, 106, 106, 119, 119, 130, 130, 141, 141, 161, 161, 167, 167, 189, 189, 196, 196, 203, 203, 222, 222, 244, 244, 255, 255, 280, 280, 288, 288, 308, 308, 315, 315, 372, 372, 587, 587, 595, 595, 604, 604, 651, 651, 746, 746, 753, 753, 938, 938, 956, 956, 1222, 1222, 1258, 1258, 1282, 1282, 1337, 1337]}, "(0, 0, ζ)": {"ζ = 0": [0, 0, 0, 52, 55, 55, 62, 71, 83, 85, 89, 94, 99, 101, 102, 103, 110, 124, 126, 127, 138, 145, 153, 154, 162, 166, 169, 182, 185, 185, 207, 210, 212, 225, 237, 243, 247, 251, 266, 267, 283, 284, 312, 326, 336, 345, 357, 362, 563, 584, 586, 594, 596, 603, 647, 662, 747, 757, 761, 763, 944, 947, 960, 969, 1183, 1205, 1213, 1217, 1284, 1293, 1342, 1349], "ζ = 1/4*": [17, 17, 30, 46, 48, 60, 66, 75, 80, 83, 90, 91, 95, 97, 100, 106, 113, 125, 125, 129, 138, 143, 153, 154, 165, 166, 167, 183, 185, 186, 207, 208, 214, 225, 237, 238, 251, 254, 266, 266, 282, 283, 312, 327, 336, 344, 357, 362, 563, 584, 586, 594, 596, 603, 647, 662, 747, 757, 761, 763, 945, 947, 960, 969, 1183, 1205, 1213, 1216, 1284, 1292, 1342, 1349], "ζ = 1/2": [28, 30, 35, 41, 53, 61, 64, 70, 80, 83, 88, 90, 92, 94, 98, 108, 113, 125, 127, 128, 138, 142, 152, 154, 165, 165, 168, 184, 185, 187, 207, 208, 215, 225, 235, 237, 251, 258, 266, 267, 280, 284, 312, 327, 336, 344, 357, 362, 563, 584, 586, 594, 596, 603, 647, 662, 747, 757, 762, 763, 945, 946, 960, 969, 1183, 1204, 1214, 1216, 1284, 1292, 1342, 1348]}}, "density_of_states": {"bin_width_cm-1": 100, "percent_of_modes": [18, 24, 17, 8, 0, 6, 5, 6, 0, 6, 0, 0, 8, 2, 0]}, "mean_frequency_cm-1": 420, "mean_frequency_by_element_cm-1": {"Ba": 96, "Ho": 144, "B": 901, "O": 464, "Cl": 125}, "debye_temperature_of_the_mean_frequency_K": 806, "widest_gap_cm-1": 212, "branch_groups": [{"branches": 48, "range_cm-1": [0, 390], "kinetic_energy_percent": {"O": 45, "Ba": 25, "Cl": 12, "Ho": 12}}, {"branches": 6, "range_cm-1": [563, 606], "kinetic_energy_percent": {"O": 90}}, {"branches": 2, "range_cm-1": [629, 664], "kinetic_energy_percent": {"O": 90}}, {"branches": 4, "range_cm-1": [745, 768], "kinetic_energy_percent": {"B": 78, "O": 22}}, {"branches": 2, "range_cm-1": [938, 947], "kinetic_energy_percent": {"O": 100}}, {"branches": 2, "range_cm-1": [955, 971], "kinetic_energy_percent": {"O": 99}}, {"branches": 6, "range_cm-1": [1183, 1309], "kinetic_energy_percent": {"B": 74, "O": 26}}, {"branches": 2, "range_cm-1": [1335, 1423], "kinetic_energy_percent": {"B": 72, "O": 28}}], "zero_point_energy_meV_per_atom": 78.2, "vibrational_free_energy_meV_per_atom": {"50 K": 78, "100 K": 75, "200 K": 62, "298 K": 42, "600 K": -55, "1000 K": -237}, "vibrational_entropy_J_per_K_mol_atoms": {"50 K": 2.6, "100 K": 7.9, "200 K": 16.7, "298 K": 23.4, "600 K": 37.4, "1000 K": 49.1}, "isochoric_heat_capacity_J_per_K_mol_atoms": {"50 K": 5.0, "100 K": 10.2, "200 K": 15.2, "298 K": 17.9, "600 K": 22.0, "1000 K": 23.7}, "isochoric_specific_heat_at_298_K_J_per_g_K": 0.363, "mean_on_site_force_constant_N_per_m": {"Ba": 93, "Ho": 259, "B": 620, "O": 303, "Cl": 37}, "rms_displacement_along_one_axis_at_298_K_Å": {"Ba": 0.098, "Ho": 0.072, "B": 0.083, "O": 0.103, "Cl": 0.142}, "rms_displacement_along_one_axis_at_0_K_Å": {"Ba": 0.039, "Ho": 0.03, "B": 0.053, "O": 0.061, "Cl": 0.066}, "rms_displacement_by_axis_at_298_K_Å": {"Ba": {"a": 0.094, "b": 0.098, "c": 0.1}, "Ho": {"a": 0.067, "b": 0.065, "c": 0.081}, "B": {"a": 0.078, "b": 0.082, "c": 0.087}, "O": {"a": 0.095, "b": 0.095, "c": 0.114}, "Cl": {"a": 0.109, "b": 0.146, "c": 0.166}}}, "ground_state": {"method": "r²SCAN", "program": "our DFT code", "energy_above_hull_meV_per_atom": 0, "magnetic_order_without_4f_moments": "none"}, "notes_on_the_results": {"notes": ["The zone's boundary is listed only where a wave doubles the cell. The softest mode there has 42% of its kinetic energy on Ba, 37% on Ho and 17% on O, and moves the atoms mostly along b."]}, "run_times": {"this_property": ["Our DFT code, r²SCAN single point, 45 runs (24 atoms, 32 k-points): 28 to 43 s each on 4 vCPUs (AMD EPYC), summing to 27 min.", "Our DFT code, r²SCAN single point, 138 runs (48 atoms, 16 k-points): 19 to 37 s each on 16 vCPUs, summing to 55 min.", "Our DFT code, r²SCAN DFPT permittivity and Born charges with their ground state (24 atoms, 24 k-points): 2.0 min on 16 vCPUs (AMD EPYC).", "phonopy, phonon spectrum and thermal properties from given force constants (24 atoms): 7 s on 4 vCPUs (AMD EPYC).", "phonopy, phonon density of states from given force constants (24 atoms): 4 s on 4 vCPUs (AMD EPYC).", "phonopy, phonon dispersion from given force constants (24 atoms): 2 s on 4 vCPUs (AMD EPYC).", "Together these used 17 vCPU-hours."]}}